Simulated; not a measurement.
{"formula": "Ca3Zn4Si4", "space_group": "Immm", "property": "electric field gradients and quadrupole couplings", "method": {"name": "r²SCAN", "program": "dft", "known_error": "In our tests on 74 crystals, 83 quadrupole couplings of various elements lay typically 10% from the measured ones, and within 25% four times in five, though small ones can be far off."}, "notes": ["The gradients are for atoms at rest. Vzz is the tensor's principal value of largest size. A coupling is the size of eQVzz/h, for the isotope's tabulated quadrupole moment Q (Stone, IAEA, INDC(NDS)-0833, 2021). A site's number counts its element's sites in the structure's order."], "caution": "Some of these results are doubtful; see the notes after them.", "values": {"sites": {"Ca1": {"Vzz_1e21_V_per_m2": -0.43, "asymmetry": 0.08, "isotope": "43Ca", "quadrupole_coupling_size_MHz": 0.422, "highest_NQR_line_MHz": 0.09}, "Ca2": {"Vzz_1e21_V_per_m2": 0.59, "asymmetry": 0.12, "isotope": "43Ca", "quadrupole_coupling_size_MHz": 0.584, "highest_NQR_line_MHz": 0.125}, "Zn1": {"Vzz_1e21_V_per_m2": -2.79, "asymmetry": 0.39, "Vzz_axis": "along c", "isotope": "67Zn", "quadrupole_coupling_size_MHz": 8.22, "highest_NQR_line_MHz": 2.4}, "Zn2": {"Vzz_1e21_V_per_m2": 6.66, "asymmetry": 0.02, "Vzz_axis": "along b", "isotope": "67Zn", "quadrupole_coupling_size_MHz": 19.6, "highest_NQR_line_MHz": 5.89}, "Si1": {"Vzz_1e21_V_per_m2": -1.3, "asymmetry": 0.36}, "Si2": {"Vzz_1e21_V_per_m2": -0.34, "asymmetry": 0.14}}}, "structure": {"cell": {"a": 4.149, "b": 4.206, "c": 24.574}, "sites": [["Ca", "2a", 0, 0, 0], ["Ca", "4j", 0.5, 0, 0.1468], ["Zn", "4i", 0, 0, 0.2504], ["Zn", "4j", 0.5, 0, 0.4055], ["Si", "4i", 0, 0, 0.4523], ["Si", "4j", 0.5, 0, 0.3084]], "relaxed_in": "r²SCAN", "starting_structure": "a calculated one from the Open Quantum Materials Database"}, "ground_state": {"method": "r²SCAN", "program": "dft", "energy_above_hull_meV_per_atom": 3, "magnetic_order": "none"}, "notes_on_the_results": {"notes": ["At Ca1, Ca2, Si1 and Si2, a coarser mesh of k-points may change the gradient by up to a quarter, or by 0.04 × 10²¹ V/m² where it is small."]}, "run_times": {"this_property": ["r²SCAN single point with electric field gradients (11 atoms, 880 k-points): 13 s on 16 vCPUs (AMD EPYC).", "r²SCAN single point with electric field gradients (11 atoms, 400 k-points): 26 s on 4 vCPUs (AMD EPYC).", "Together these used 5.2 vCPU-minutes."]}}